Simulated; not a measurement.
{"formula": "C9H9N5O3", "space_group": "Cc", "property": "relaxed structure and formation energy", "method": {"name": "r²SCAN+rVV10", "program": "dft", "known_error": "On molecular and organic crystals with hydrogen in our tests, none with a Hubbard U, it put 14 formation energies 0.1 eV per atom below their measured enthalpies, and made volumes 5% too small, on average. Its competing phases and elements may have used any of our builds. Put on one zero, their energies agreed within 0.13 meV per atom in nine of ten, but about one magnetic run in fifty ended in another state."}, "notes": ["The hull is built from a list of measured and predicted phases of these elements, in the same method. Most of those were relaxed by a learned potential and then loosely by DFT, which in a few left the potential's cell as it was.", "The formation energy leaves out zero-point energy, which matters with so much hydrogen, and in our tests those of compounds rich in N–H bonds lay 0.06 to 0.19 eV per atom below their measured enthalpies.", "The cohesive energy is relative to free atoms, and not to free molecules.", "An organic compound can lie far above the hull and still keep, since its bonds change only over high barriers.", "The groups are judged by their atoms' distances, and leave out bonds to metals.", "A label such as C1 counts that element's sites, in the structure's order.", "The formation energy is relative to graphite, H₂ molecules, O₂ molecules and N₂ molecules.", "Our list of phases has no other structure of this formula, so none was compared.", "In a crystal of molecules, the gap in r²SCAN+rVV10 was typically 35 to 45% narrower than by G₀W₀ in our tests."], "values": {"formation_energy_eV_per_atom": -0.069, "energy_above_hull_meV_per_atom": 399, "cohesive_energy_eV_per_atom": 4.8, "band_gap_eV": 2.44, "gap_is_direct": false, "least_direct_gap_eV": 2.45, "density_g_per_cm3": 1.55, "volume_Å3_per_atom": 9.67, "magnetic_order": "none", "covalent_groups_of_non_metals_per_formula_unit": {"C9H9N5O3": 1}, "dimensions_of_bonding": 0, "is_polar": true, "nearest_neighbours_Å": {"H–O": 1.0, "H–N": 1.03, "C–H": 1.07, "O–N": 1.23, "C–N": 1.31, "C–C": 1.38}, "neighbours": {"C1": "2 C at 1.39 Å and 1 N at 1.45 Å", "C2 and C5": "1 H at 1.07 to 1.08 Å and 2 N at 1.31 to 1.36 Å (N–C–N 109 to 110°)", "C3, C6, C8 and C9": "1 H at 1.08 Å and 2 C at 1.38 to 1.40 Å (C–C–C 118 to 121°)", "C4": "1 H at 1.10 Å, 1 O at 1.40 Å, 1 N at 1.47 Å and 1 C at 1.51 Å", "C7": "3 C (2 at 1.40 and 1 at 1.51 Å)", "H1, H2, H4, H5, H6, H8 and H9": "1 C at 1.07 to 1.10 Å", "H3": "1 O at 1.00 Å, facing 1 N at 1.70 Å (O–H···N 173°)", "H7": "1 N at 1.03 Å, facing 1 N at 1.88 Å (N–H···N 175°)", "O1 and O3": "1 N at 1.23 to 1.24 Å", "O2": "1 H at 1.00 Å and 1 C at 1.40 Å", "N1": "2 C at 1.35 and 1.36 Å and 1 N at 1.40 Å", "N2 and N4": "1 C at 1.31 Å and 1 N at 1.38 Å (C–N–N 108°)", "N3": "2 O at 1.23 and 1.24 Å (123° apart) and 1 C at 1.45 Å", "N5": "1 H at 1.03 Å, 1 N at 1.40 Å and 1 C at 1.47 Å (N–N–C 112°)"}, "lowest_mixture_of_other_formulas": [{"formula": "NH4CH2O2N", "space_group": "Ibam", "share_of_atoms": 0.635, "formation_energy_eV_per_atom": -0.731, "structure_is_from": "the Materials Project"}, {"formula": "C", "share_of_atoms": 0.288}, {"formula": "N2", "space_group": "P4_2/mnm", "share_of_atoms": 0.077, "formation_energy_eV_per_atom": -0.047, "structure_is_from": "the Materials Project"}], "energy_above_that_mixture_meV_per_atom": 399}, "structure": {"cell": {"a": 6.706, "b": 20.853, "c": 7.221, "beta": 94.86}, "sites": [["C", "4a", 0, 0.0081, 0], ["C", "4a", 0.0303, 0.3364, 0.6808], ["C", "4a", 0.0664, 0.0548, 0.4909], ["C", "4a", 0.114, 0.3583, 0.1535], ["C", "4a", 0.1459, 0.2562, 0.8475], ["C", "4a", 0.1831, 0.4742, 0.0899], ["C", "4a", 0.2486, 0.4106, 0.0892], ["C", "4a", 0.309, 0.4764, 0.5471], ["C", "4a", 0.4395, 0.3963, 0.0377], ["H", "4a", 0.0264, 0.3781, 0.262], ["H", "4a", 0.0345, 0.4849, 0.1298], ["H", "4a", 0.1914, 0.2991, 0.3506], ["H", "4a", 0.1777, 0.2248, 0.9644], ["H", "4a", 0.2162, 0.0656, 0.4548], ["H", "4a", 0.2651, 0.4266, 0.5522], ["H", "4a", 0.3622, 0.1905, 0.5598], ["H", "4a", 0.4528, 0.1198, 0.1412], ["H", "4a", 0.4912, 0.3471, 0.0419], ["O", "4a", 0.0855, 0.115, 0.9986], ["O", "4a", 0.2262, 0.3055, 0.2206], ["O", "4a", 0.2999, 0.0464, 0.909], ["N", "4a", 0.0409, 0.3119, 0.855], ["N", "4a", 0.1233, 0.2984, 0.5725], ["N", "4a", 0.1365, 0.06, 0.966], ["N", "4a", 0.1971, 0.2475, 0.6784], ["N", "4a", 0.4593, 0.1584, 0.505]], "relaxed_in": "r²SCAN+rVV10", "before_relaxation": {"source": "a measured one from the Crystallography Open Database", "space_group": "Cc", "cell": {"a": 6.948, "b": 20.546, "c": 7.362, "beta": 93.56}, "sites": [["C", "4a", 0, 0.0048, 0], ["C", "4a", 0.0247, 0.3379, 0.6931], ["C", "4a", 0.0591, 0.0595, 0.4964], ["C", "4a", 0.1086, 0.3588, 0.1584], ["C", "4a", 0.147, 0.2575, 0.8516], ["C", "4a", 0.189, 0.4753, 0.0885], ["C", "4a", 0.2457, 0.4098, 0.0927], ["C", "4a", 0.317, 0.4767, 0.5438], ["C", "4a", 0.4302, 0.3929, 0.0456], ["H", "4a", 0.0416, 0.3781, 0.262], ["H", "4a", 0.0617, 0.4868, 0.1166], ["H", "4a", 0.1811, 0.2985, 0.3354], ["H", "4a", 0.1815, 0.2291, 0.9502], ["H", "4a", 0.1841, 0.0708, 0.4613], ["H", "4a", 0.2804, 0.4321, 0.5431], ["H", "4a", 0.3851, 0.1874, 0.5584], ["H", "4a", 0.4575, 0.1233, 0.159], ["H", "4a", 0.4681, 0.3484, 0.047], ["O", "4a", 0.0984, 0.1123, 0.9964], ["O", "4a", 0.2111, 0.3039, 0.2252], ["O", "4a", 0.2945, 0.0397, 0.9031], ["N", "4a", 0.041, 0.3131, 0.8637], ["N", "4a", 0.115, 0.3007, 0.582], ["N", "4a", 0.1402, 0.056, 0.9631], ["N", "4a", 0.1938, 0.2492, 0.6834], ["N", "4a", 0.4606, 0.1575, 0.5148]]}}, "measured": ["Measured at 100 K: a = 6.948 Å, b = 20.546 Å, c = 7.362 Å and β = 93.56° (Barys et al., New Journal of Chemistry, 2010; COD 7053638). The relaxed volume is 4.1% smaller. In the measured cell, the relaxed fractional coordinates put every atom but H within 0.16 Å of its measured place, and every H within 0.25 Å. A measured place of H is often rough, above all where it was found with X-rays, which hardly see H and put it too near the atom that it is bonded to."], "notes_on_the_results": {"notes": ["DFT reaches this structure both by itself and after a learned potential has taken the relaxation's first steps. No distortion of lower symmetry was looked for, except any that an order of spins or orbitals brings, so the crystal may be unstable against one.", "The strongest bonds, judged by their lengths, form separate C₉H₉O₃N₅ groups, and the shortest contact between those is H–N at 1.70 Å. Between atoms other than H it is O–N at 2.69 Å.", "No moments survive from a start with parallel spins.", "The band gap is indirect, from the zone-boundary point k = (0.5, 0.5, −0.5) to the zone-boundary point k = (0.5, 0.5, 0). The least direct gap lies at a point near k = (0.56, 0.01, −0.37). Here k is in the reciprocal axes of the conventional cell."]}, "run_times": {"relaxation_and_ground_state": ["The learned potential PET-MAD, first guess at the structure, which DFT may not use (52 atoms): 35 s on 4 vCPUs (AMD EPYC).", "r²SCAN+rVV10 single point, 2 runs (52 atoms, 24 k-points, spin-polarised): 14 to 19 s each on 16 vCPUs (AMD EPYC).", "r²SCAN+rVV10 relaxation, 4 runs (52 atoms): from 10 s (24 k-points, 2 steps) to 37 s (24 k-points, 16 steps) on 16 vCPUs (AMD EPYC), summing to 95 s.", "r²SCAN+rVV10 single point with band energies, 3 runs (52 atoms, 24 k-points): from 9 s (bands at 15 k-points) to 25 s (bands at 48 k-points) on 16 vCPUs (AMD EPYC), summing to 57 s.", "Together these used 52 vCPU-minutes."]}}